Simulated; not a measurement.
{"formula": "ScTa2Ir9", "space_group": "P4/mmm", "property": "relaxed structure and formation energy", "method": {"name": "r²SCAN", "program": "dft", "known_error": "On alloys and other crystals with few anions or none in our tests, it missed measured formation enthalpies by 0.05 eV per atom and volumes by 1.5% on average. Its competing phases and elements may have used any of our builds. Put on one zero, their energies agreed within 0.13 meV per atom in nine of ten, but about one magnetic run in fifty ended in another state."}, "notes": ["A learned potential took the relaxation's first steps, and DFT finished it. No distortion of lower symmetry was looked for, except any that an order of spins or orbitals brings, so the crystal may be unstable against one.", "The values with spin–orbit coupling rest on a further run, with no atom moved. All the others leave it out.", "The hull is built from a list of measured and predicted phases of these elements, in the same method. Most of those were relaxed by a learned potential and then loosely by DFT, which in a few left the potential's cell as it was.", "In our tests the cohesive energies of 22 transition metals missed by 0.4 eV per atom on average, and a compound carries its elements' errors in proportion.", "The states at the Fermi level are averaged over about 0.1 eV.", "A label such as Ir1 counts that element's sites, in the structure's order.", "The formation energy is relative to hcp Sc (ferromagnetic in r²SCAN, unlike the real metal; the moments lower that metal by about 40 meV per Sc atom), bcc Ta and fcc Ir.", "Our list of phases has no other structure of this formula, so none was compared."], "values": {"formation_energy_eV_per_atom": -0.741, "energy_above_hull_meV_per_atom": 0, "cohesive_energy_eV_per_atom": 7.75, "band_gap_eV": 0.0, "states_at_fermi_level_per_eV_per_atom": 0.52, "unenhanced_sommerfeld_coefficient_mJ_per_K2_per_mol_of_atoms": 1.22, "density_g_per_cm3": 19.86, "volume_Å3_per_atom": 14.89, "magnetic_order": "none", "formation_energy_with_spin_orbit_eV_per_atom": -0.734, "band_gap_with_spin_orbit_eV": 0.0, "states_at_fermi_level_with_spin_orbit_per_eV_per_atom": 0.54, "dimensions_of_bonding": 3, "is_polar": false, "nearest_neighbours_Å": {"Ta–Ir": 2.7, "Ir–Ir": 2.74, "Sc–Ir": 2.76}, "neighbours": {"Sc": "12 Ir (4 at 2.76 and 8 at 2.80 Å) [cuboctahedron]", "Ta": "12 Ir (4 at 2.70, 4 at 2.76 and 4 at 2.78 Å) [cuboctahedron]", "Ir1": "4 Sc at 2.76 Å and 8 Ir at 2.80 Å [cuboctahedron]", "Ir2": "8 Ir (4 at 2.75 and 4 at 2.76 Å) and 4 Ta at 2.78 Å [cuboctahedron]", "Ir3": "8 Ir (4 at 2.74 and 4 at 2.75 Å) and 4 Ta at 2.76 Å [cuboctahedron]", "Ir4": "2 Ta at 2.70 Å, 8 Ir (2 at 2.74, 4 at 2.76 and 2 at 2.80 Å) and 2 Sc at 2.80 Å [cuboctahedron]"}, "shortest_distances_of_other_pairs_Å": {"Sc–Ta": 3.87, "Sc–Sc": 3.91, "Ta–Ta": 3.91}, "lowest_mixture_of_other_formulas": [{"formula": "ScTaIr6", "space_group": "P4/mmm", "share_of_atoms": 0.667, "formation_energy_eV_per_atom": -0.723, "structure_is_by_analogy": true}, {"formula": "TaIr3", "space_group": "Pm-3m", "share_of_atoms": 0.333, "formation_energy_eV_per_atom": -0.751, "structure_is_from": "the Materials Project"}], "energy_above_that_mixture_meV_per_atom": -8}, "structure": {"cell": {"a": 3.906, "c": 11.706}, "sites": [["Sc", "1a", 0, 0, 0], ["Ta", "2g", 0, 0, 0.3306], ["Ir", "1c", 0.5, 0.5, 0], ["Ir", "2e", 0, 0.5, 0.5], ["Ir", "2h", 0.5, 0.5, 0.3351], ["Ir", "4i", 0, 0.5, 0.1713]], "relaxed_in": "r²SCAN", "before_relaxation": {"source": "a guess, made by putting other elements into another crystal's structure, and relaxing or resizing it with learned potentials", "space_group": "P4/mmm", "cell": {"a": 3.909, "c": 11.727}, "sites": [["Sc", "1a", 0, 0, 0], ["Ta", "2g", 0, 0, 0.3307], ["Ir", "1c", 0.5, 0.5, 0], ["Ir", "2e", 0, 0.5, 0.5], ["Ir", "2h", 0.5, 0.5, 0.3349], ["Ir", "4i", 0, 0.5, 0.1704]]}}, "notes_on_the_results": {"notes": ["The relaxed crystal is itself among the listed phases, one built by analogy with a form of TiTa₂Ir₉.", "No lower state came from starting with parallel spins."]}, "run_times": {"relaxation_and_ground_state": ["The learned potential PET-MAD, first guess at the structure, which DFT may not use (12 atoms): 14 s on 4 vCPUs (AMD EPYC).", "r²SCAN single point, 5 runs (12 atoms): from 13 s (243 k-points, light settings) to 25 s (486 k-points) on 4 vCPUs (AMD EPYC), summing to 95 s.", "r²SCAN relaxation (12 atoms, 196 k-points, 5 steps): 11 s on 16 vCPUs (AMD EPYC).", "r²SCAN single point with band energies (12 atoms, 256 k-points, bands at 126 k-points): 12 s on 16 vCPUs (AMD EPYC).", "r²SCAN single point with density of states (12 atoms, 128 k-points, 1,024-point k-mesh for the density of states): 25 s on 4 vCPUs (AMD EPYC).", "r²SCAN+SOC single point with density of states (12 atoms, 128 k-points, 1,024-point k-mesh for the density of states): 28 s on 16 vCPUs (AMD EPYC).", "Together these used 23 vCPU-minutes."]}}